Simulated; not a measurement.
{"formula": "EuAl2Si2", "space_group": "P-3m1", "property": "magnetic ordering temperature, exchange couplings and magnons", "method": {"name": "r²SCAN+U (U = 5.4 eV on Eu) linear response, with a classical Monte Carlo", "program": "The DFT code and UppASD 6.0.2"}, "notes": ["These values belong to the calculated collinear order, which may well not be the real one, and another order would have others.", "The spins are turned slightly, with all the electrons free to relax, and the energy is mapped on E = −Σ J e·e over pairs of unit vectors, so a positive J favours parallel spins.", "The model leaves out anisotropy, which can hold a collinear order against a small gain.", "The Curie–Weiss temperature is much rougher than an ordering temperature, and can have the wrong sign where couplings compete.", "A coupling's neighbours are the number of such pairs that an atom of its first site has, on average.", "The remaining notes are on the crystal's structure and ground state.", "r²SCAN puts Eu's filled 4f levels too high, which narrows the gap of a compound of divalent Eu or closes it, and its volume can be 5% too small.", "r²SCAN can choose the wrong magnetic order in a metal."], "caution": "Some of these results are doubtful; see the notes after them.", "structure": {"cell": {"a": 4.178, "c": 7.094}, "sites": [["Eu", "1a", 0, 0, 0], ["Al", "2d", "1/3", "2/3", 0.3693], ["Si", "2d", "1/3", "2/3", 0.7317]], "relaxed_in": "r²SCAN", "starting_structure": "a measured one from the Crystallography Open Database"}, "values": {"curie_temperature_K": null, "mean_field_temperature_K": null, "curie_weiss_temperature_K": 14, "model_keeps_the_order": false, "magnon_bandwidth_meV": null, "mean_spins_with_what_they_induce_μB": {"Eu": 7.02}, "chief_couplings": [{"pair": "Eu–Eu", "distance_Å": 4.18, "neighbours": 6, "J_meV": 0.86}, {"pair": "Eu–Eu", "distance_Å": 7.09, "neighbours": 2, "J_meV": 0.36}, {"pair": "Eu–Eu", "distance_Å": 8.23, "neighbours": 12, "J_meV": -0.05}, {"pair": "Eu–Eu", "distance_Å": 8.36, "neighbours": 6, "J_meV": 0.24}, {"pair": "Eu–Eu", "distance_Å": 10.13, "neighbours": 6, "J_meV": -0.64}, {"pair": "Eu–Eu", "distance_Å": 10.13, "neighbours": 6, "J_meV": 0.03}, {"pair": "Eu–Eu", "distance_Å": 10.96, "neighbours": 12, "J_meV": 0.04}]}, "measured": ["The measured magnetic order is antiferromagnetic, in an A-type pattern, at 2 K, by magnetisation measurements, on a single crystal (Liu et al., arXiv:2508.19934, 2025).", "The measured Néel temperature is about 33.6 K, by magnetic susceptibility and resistivity, on a single crystal (Liu et al., arXiv:2508.19934, 2025).", "A real order can be non-collinear, or repeat over a longer distance than any of the few arrangements that are calculated.", "Measured: Curie-Weiss temperature 30 K."], "ground_state": {"method": "r²SCAN", "program": "dft", "energy_above_hull_meV_per_atom": 0, "magnetic_order": "ferromagnetic", "kind_of_order_is_decided_in_this_method": false}, "notes_on_the_results": {"notes": ["Europium's couplings are weak, so they can be sensitive to the PAW data, to the U, and to the orbitals on which that acts, which here are orthogonalised pseudo-atomic ones.", "In this calculation it is a metal.", "All of one atom's couplings add up to: Eu +3.68 meV. The model fades them out between 12 and 24 Å, and each sum is of the faded ones, though the chief couplings are given whole.", "Cooled in UppASD, the model ends in another collinear order, 3.3 meV per spin below this order. That gain is 64.4% of the cooled state's energy. In that state the Eu–Eu pairs at 7.09 Å that are parallel in this order have a mean cosine of −1.00, and the Eu–Eu pairs at 10.13 Å that are parallel in this order have a mean cosine of −1.00.", "In a classical Monte Carlo (UppASD) the cooled state orders at 35 K, against 40 K in mean field. Since that state isn't the collinear order that was calculated, neither of its temperatures is given as a value. Couplings from small turns may not hold so far from the calculated order, so they suggest only that turning some spins would lower it.", "The response is on a k-mesh of 972 points, with a smearing of 0.1 eV.", "A metal's distant couplings converge slowly. In our test on 142 metals of up to 16 atoms, by the force theorem, a k-mesh 1.5 times as fine, with the couplings faded out by 36 Å, changed the mean-field temperature by a median 1%. It changed those stiffnesses and magnon speeds that we would give as values by a median 3%, and one in ten by over 14%, and it reversed the order's stability against small turns in 9 of the metals.", "The remaining notes are on the crystal's structure and ground state.", "Learned potentials relaxed some other structures of this formula and put them higher, and DFT didn't calculate them, so one may still be lower.", "The magnetic order is undecided, since the lowest states are too close to rank with confidence."]}, "run_times": {"this_property": ["r²SCAN+U single point (5 atoms, 196 k-points, spin-polarised, light settings): 8 s on 4 vCPUs (AMD EPYC).", "r²SCAN+U single point with exchange couplings (5 atoms, 972 k-points, spin-polarised): 18 min on 4 vCPUs (Intel Xeon).", "UppASD, classical Heisenberg Monte Carlo temperature scan with the model's ground state (1 spin and 285 couplings per cell, supercells of some thousands of spins): 5.3 min on 2 vCPUs (Intel Xeon).", "Together these used 85 vCPU-minutes."]}}